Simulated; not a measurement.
{"formula": "TlAcSeS", "space_group": "R3m", "property": "relaxed structure and formation energy", "method": {"name": "r²SCAN+rVV10", "program": "our DFT code", "known_error": "On compounds with a large volume per atom in our tests, it missed measured formation enthalpies by 0.06 eV per atom and volumes by 1.7% on average."}, "notes": ["A learned potential took the relaxation's first steps, and DFT finished it. No distortion of lower symmetry was looked for, except any that an order of spins or orbitals brings, so the crystal may be unstable against one.", "The values with spin–orbit coupling rest on a further run, with no atom moved. All the others leave it out. In our tests on six compounds, our DFT code and VASP differed by 0.01 eV per atom on average in the coupling's effect on the formation energy.", "The hull is built from a list of measured and predicted phases of these elements, in the same method. Most of those were relaxed by a learned potential and then loosely by DFT, which in a few left the potential's cell as it was.", "Without spin–orbit coupling, which lowers free atoms of Tl, Pb, Bi and Po, the cohesive energy is too high.", "The formation energy is relative to hcp Tl, fcc Ac, trigonal Se and orthorhombic S₈.", "Our list of phases has no other structure of this formula, so none was compared.", "Actinium has no stable isotope, so this crystal is radioactive.", "The gap in r²SCAN+rVV10 is typically 20 to 30% too narrow, by our tests.", "With spin–orbit coupling a gap in r²SCAN+rVV10 is usually too narrow, so it needn't be nearer the real one than the gap without."], "values": {"formation_energy_eV_per_atom": -1.681, "energy_above_hull_meV_per_atom": 49, "cohesive_energy_eV_per_atom": 4.67, "band_gap_eV": 2.31, "gap_is_direct": false, "least_direct_gap_eV": 2.35, "density_g_per_cm3": 6.97, "volume_Å3_per_atom": 32.3, "magnetic_order": "none", "formation_energy_with_spin_orbit_eV_per_atom": -1.641, "band_gap_with_spin_orbit_eV": 2.19, "least_direct_gap_with_spin_orbit_eV": 2.19, "dimensions_of_bonding": 3, "is_polar": true, "nearest_neighbours_Å": {"Ac–S": 2.97, "Ac–Se": 3.13, "Tl–Se": 3.29}, "neighbours": {"Tl": "3 Se at 3.29 Å and 3 S at 3.38 Å [TlSe₃S₃ octahedron, angles 83 to 96°]", "Ac": "3 S at 2.97 Å and 3 Se at 3.13 Å [AcS₃Se₃ octahedron, angles 85 to 98°]", "Se": "3 Ac at 3.13 Å and 3 Tl at 3.29 Å", "S": "3 Ac at 2.97 Å and 3 Tl at 3.38 Å"}, "lowest_mixture_of_other_formulas": [{"formula": "TlAc5S8", "space_group": "I-4", "share_of_atoms": 0.438, "formation_energy_eV_per_atom": -2.343, "structure_is_by_analogy": true}, {"formula": "Tl2Se", "space_group": "P3", "share_of_atoms": 0.3, "formation_energy_eV_per_atom": -0.424, "structure_is_by_analogy": true}, {"formula": "TlAc5Se8", "space_group": "I-4", "share_of_atoms": 0.263, "formation_energy_eV_per_atom": -2.203, "structure_is_by_analogy": true}], "energy_above_that_mixture_meV_per_atom": 49}, "structure": {"cell": {"a": 4.477, "c": 22.332}, "sites": [["Tl", "3a", 0, 0, 0], ["Ac", "3a", 0, 0, 0.4966], ["Se", "3a", 0, 0, 0.2424], ["S", "3a", 0, 0, 0.764]], "relaxed_in": "r²SCAN+rVV10", "before_relaxation": {"source": "a calculated one from the Alexandria database", "space_group": "R3m", "cell": {"a": 4.504, "c": 22.752}, "sites": [["Tl", "3a", 0, 0, 0], ["Ac", "3a", 0, 0, 0.4979], ["Se", "3a", 0, 0, 0.2429], ["S", "3a", 0, 0, 0.7675]]}}, "notes_on_the_results": {"notes": ["Through its 3 Se and 3 S, Tl shares edges with 6 Tl and 6 Ac, and corners with 6 Ac. Through its 3 Se and 3 S, Ac shares edges with 6 Tl and 6 Ac, and corners with 6 Tl.", "No moments survive from a start with parallel spins.", "The band gap is indirect, from the zone-boundary point k = (0, 0, 1.5) to a point near k = (0, 0.36, 0.82). The least direct gap lies at the zone-boundary point k = (0, 0, 1.5). Here k is in the reciprocal axes of the conventional cell."]}, "run_times": {"relaxation_and_ground_state": ["The learned potential PET-MAD, first guess at the structure, which DFT may not use (4 atoms): 13 s on 4 vCPUs (AMD EPYC).", "Our DFT code, r²SCAN+rVV10 single point, 2 runs (4 atoms): 12 s (49 k-points) and 52 s (64 k-points, spin-polarised) on 4 vCPUs (Intel Xeon).", "Our DFT code, r²SCAN+rVV10 relaxation, 2 runs (4 atoms): 99 s (64 k-points, 9 steps) and 2.9 min (338 k-points, 8 steps) on 4 vCPUs.", "Our DFT code, r²SCAN+rVV10 single point with band energies, 3 runs (4 atoms, 75 k-points): from 16 s (bands at 23 k-points) to 19 s (bands at 69 k-points) on 4 vCPUs, summing to 51 s.", "Our DFT code, r²SCAN+rVV10+SOC single point with band energies (4 atoms, 49 k-points, bands at 8 k-points): 46 s on 4 vCPUs (Intel Xeon).", "Our DFT code, r²SCAN+rVV10+SOC single point with band energies (4 atoms, 49 k-points, with a search for the band edges over many further k-points): 39 s on 16 vCPUs (Intel Xeon).", "Together these used 40 vCPU-minutes."]}}